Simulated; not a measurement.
{"formula": "Ba2YAlS5", "space_group": "Cmc2_1", "property": "spin–orbit splittings at the band edges", "method": {"name": "r²SCAN with spin–orbit coupling", "program": "dft", "known_error": "In our tests on 11 semiconductors with no atom heavier than tellurium, r²SCAN's split-off energies were typically 5% under the measured ones (in Carrier and Wei, arXiv:cond-mat/0403409), while its gaps are usually too narrow, and its spin splittings have had only one test against measurement (Sakano et al., arXiv:1205.3005)."}, "notes": ["The bands, and so the gap, were made self-consistent with spin–orbit coupling, with no atom moved.", "Coordinates of k are in the reciprocal axes of the conventional cell.", "The remaining notes are on the crystal's structure and ground state.", "The gap in r²SCAN+rVV10 is typically 20 to 30% too narrow, by our tests."], "caution": "Some of these results are doubtful; see the notes after them.", "values": {"r²SCAN_gap_without_the_coupling_eV": 2.47, "r²SCAN_gap_with_the_coupling_eV": 2.45, "valence_top_at": "Γ", "conduction_bottom_at": "zone-boundary point k = (0, 1, 0)", "valence_spin_splitting_meV": 0, "valence_spin_splitting_coefficient_α_eV_Å": "under 0.05", "conduction_spin_splitting_meV": 0, "conduction_spin_splitting_coefficient_α_eV_Å": "under 0.05"}, "structure": {"cell": {"a": 4.031, "b": 17.928, "c": 12.94}, "sites": [["Ba", "4a", 0, 0.1174, 0], ["Ba", "4a", 0, 0.1299, 0.3568], ["Y", "4a", 0, 0.2037, 0.6562], ["Al", "4a", 0, 0.4431, 0.258], ["S", "4a", 0, 0.042, 0.6654], ["S", "4a", 0, 0.2963, 0.0182], ["S", "4a", 0, 0.3196, 0.3042], ["S", "4a", 0, 0.349, 0.6761], ["S", "4a", 0, 0.498, 0.9069]], "relaxed_in": "r²SCAN+rVV10", "starting_structure": "a calculated one from the Alexandria database"}, "ground_state": {"method": "r²SCAN+rVV10", "program": "dft", "energy_above_hull_meV_per_atom": 24, "magnetic_order": "none"}, "notes_on_the_results": {"notes": ["Without the coupling, the valence edge at Γ has three levels within 116 meV. With it, the second pair of levels there lies 53 meV lower than the first, and the third 159 meV lower. The closest fit to one threefold level has a split-off energy of 92 meV. That doesn't count as a value, since without the coupling another level lies only 117 meV beyond them, and may be among those pairs.", "Without the coupling, the conduction edge isn't a threefold level that lies clear of the other bands, so it gets no split-off energy.", "Spins at the valence edge: the band's two branches lie within 1 meV of each other. Near Γ they have no splitting that is linear in k, or one with a coefficient under 0.05 eV Å. The fit gives about 0.005, which is too small to be resolved here.", "Spins at the conduction edge: the band's two branches lie within 1 meV of each other. Near the zone-boundary point k = (0, 1, 0) they have no splitting that is linear in k, or one with a coefficient under 0.05 eV Å. The fit gives about 0.012, which is too small to be resolved here."]}, "run_times": {"this_property": ["r²SCAN single point (18 atoms, 20 k-points): 17 s on 4 vCPUs (AMD EPYC).", "r²SCAN single point (18 atoms, 120 k-points): 12 s on 16 vCPUs (AMD EPYC).", "r²SCAN single point with band energies (18 atoms, 20 k-points, bands at 48 k-points): 14 s on 16 vCPUs (AMD EPYC).", "r²SCAN single point with band energies, 2 runs (18 atoms, 20 k-points, bands at 8 k-points): 21 to 24 s each on 4 vCPUs (AMD EPYC).", "r²SCAN+SOC single point with band energies (18 atoms, 20 k-points, with a search for the band edges over many further k-points): 1.8 min on 16 vCPUs (AMD EPYC).", "Together these used 39 vCPU-minutes."]}}